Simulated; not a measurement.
{"formula": "NiTiTaO6", "space_group": "P4_2nm", "property": "a calculation that gave no result", "of": {"calculation": "magnetocrystalline anisotropy", "settings": {"functional": "r2SCAN", "self-consistent": false}}, "method": {"name": "magnetocrystalline anisotropy, for the crystal as relaxed in r²SCAN+U (U = 2.4 eV on Ni and 1.4 eV on Ti)", "program": "dft"}, "notes": ["The remaining notes are on the crystal's structure and ground state.", "In our tests on oxides, the gap in r²SCAN with a U missed measured ones by 0.5 eV on average, and was about as often too wide as too narrow.", "r²SCAN+U can choose the wrong magnetic order, or give one to a crystal that really has none."], "structure": {"cell": {"a": 4.649, "c": 8.836}, "sites": [["Ni", "2a", 0, 0, 0], ["Ti", "2a", 0, 0, 0.3337], ["Ta", "2a", 0, 0, 0.665], ["O", "4c", 0.1916, 0.1916, 0.4976], ["O", "4c", 0.1923, 0.1923, 0.1641], ["O", "4c", 0.195, 0.195, 0.8359]], "relaxed_in": "r²SCAN+U (U = 2.4 eV on Ni and 1.4 eV on Ti)", "starting_structure": "a calculated one from the Alexandria database"}, "ground_state": {"method": "r²SCAN+U", "program": "dft", "energy_above_hull_meV_per_atom": 75, "magnetic_order": "antiferromagnetic"}, "notes_on_the_results": {"notes": ["The anisotropy is not settled, since second variation couldn't be solved, and self-consistent runs alone aren't made for an order of so low a symmetry. The finest k-mesh has 54 points, with a smearing of 0.05 eV."]}, "run_times": {"this_calculation": ["r²SCAN single point with force-theorem magnetic anisotropy, stopped by an error (36 atoms, 54 k-points, spin-polarised): 2.6 min on 16 vCPUs (AMD EPYC).", "r²SCAN single point (36 atoms, 54 k-points, spin-polarised): 47 s on 16 vCPUs (AMD EPYC).", "pymatgen, Ewald sums of magnetic dipoles: 1 s on 4 vCPUs (Intel Xeon).", "Together these used 54 vCPU-minutes."]}}